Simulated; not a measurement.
{"step": "H2* + Cl* → HCl* + H*", "covered_by": "Cl*, 8 in the cell, or 7.8 a nm²", "face": "Ir(111)", "about": "Part of a network of reactions for the thermal atomic layer deposition of Ir on itself. The slab was cut from the crystal at rev-vdW-DF2's lattice (a = 3.859 Å), and is 11.1 Å thick, with its lowest 67% of atoms held. In rev-vdW-DF2's tests of this slab with Cl, CO and an adatom, a finer k-mesh than the energies' moved an energy of adsorption by up to 0.02 eV (1.0%), a wider cell (where the site was the same) by 0.05 eV (2.3%), and more held layers by 0.06 eV (2.9%), where the percentages are of those energies' mean size.", "method": "Plane-wave PAW DFT in our DFT code. rev-vdW-DF2 made the structures and vibrations, from starts that learned potentials proposed, and r²SCAN+rVV10, optB88-vdW and RPBE are single points on those structures. optB88-vdW is close kin to rev-vdW-DF2, so their agreement shows little. RPBE has no dispersion, so it binds large fragments too weakly, to the slab and to each other. A star marks what is adsorbed. Energies are electronic, with no zero-point energy unless they say so. PET-MAD ran with D3 dispersion. The slab is Ir96, with its lowest 64 atoms held, in a cell of 1.03 nm² by 27.5 Å, with a dipole correction. Its k-mesh is 2×2 shifted for structures and 3×3 shifted for energies, which are extrapolated from a Gaussian smearing of 0.2 eV. Each energy had a search for lower electronic states. rev-vdW-DF2's also tested for a magnet, and the other methods have spin only where it found one. In a bond or a structure the slab's atoms are marked (s) and the layer's (l), and z is from the slab's highest atom under the layer alone. Atoms count as bonded within 1.22 times the sum of their covalent radii plus 0.1 Å, and hollows of different stacking aren't told apart. Wavenumbers are with the slab held still, so by the reduced mass the stretch of a bond to one of its atoms is too low, by up to about half where that atom is much the lighter. The layer is held still too, so the stretch of a heavy atom's bond to one of its light atoms can be several times too low. The layer's copies are spectators, and whatever the equation names is added to them. Every structure has that same count, which stay whole on the slab but are arranged anew, and its energy is taken against the layer alone, as its own search arranged it, which needn't be the lowest way. What is added can squeeze the spectators into the rest of a small cell, which can cost more than on a wide face at this coverage. Only a metal atom that is added, bare or in a complex, may bond to spectators, and not if one of its ligands is their like. Any other bond to one counts as another species, and so as another step. Whether such a layer would form, or last at a process's temperature, isn't tested here. Each reactant and product is at its lowest found, in a cell of its own with the whole layer. But H2* was sought by landing the free molecule, so a lower form may lie behind a barrier. A path may pass through such a form, and the values still count from the given one.", "the_layer_alone_in_rev-vdW-DF2": {"copies_by_their_bonds": {"Cl to 1 Ir": 4, "Cl to 3 Ir": 4}}, "search": "The learned potential PET-MAD began 18 scans and 40 guesses with the bonds half made, tried tops in 32 further arrangements of the spectators, and refined the lowest. DFT tried 2 of its lowest paths, and a lower one may exist. Moves between sites, of the spectators too, are taken to be faster than the step.", "known_errors": ["Against 15 barriers of small molecules on Ru, Rh, Ir and NiAl, derived from measurements (three are those of functionals that match molecular beams, one of them RPBE), the mean absolute error was 0.41 eV (46% of the mean size) in rev-vdW-DF2, 0.50 (55%) in r²SCAN+rVV10, 0.35 (39%) in optB88-vdW and 0.16 (18%) in RPBE. On average rev-vdW-DF2 put the 7 from the gas 0.56 eV (77%) too low, the 5 splittings on the surface 0.29 eV (31%) too low and the 3 recombinations 0.28 eV (22%) too high. In rev-vdW-DF2, 29 differences between them of over 0.2 eV (0.87 on average) were 58% off, and 86% had the right sign. So rev-vdW-DF2 missed our pass mark (0.2 eV and 25%, with differences under 50% off and 85% right in sign). RPBE met it. Trends between faces are barely tested. No measured case had a halogen, a precursor or a large ligand, or was on Mo or a silicide.", "That check is of clean faces. Among spectators only two values were checked, water's binding among O on Ru and CO's barrier to burning among O on Rh (with 0.44 of a layer, against the measured 0.5), and the mean absolute error was 0.18 eV (20% of the mean size) in rev-vdW-DF2, 0.33 (37%) in r²SCAN+rVV10, 0.18 (21%) in optB88-vdW and 0.27 (30%) in RPBE. These are too few for a pass.", "A lower arrangement may exist. A fragment that is no step's reactant has seldom had such a start.", "Of 161 random states and tops on covered faces, a search twice as long from another seed found one lower by over 0.1 eV for 29 (18%), by 1.12 eV at most, and only a higher one for 25. It found one for 1 of the 2 that had none.", "In 14 random cases with no spin in the narrower cells, VASP's r²SCAN+rVV10 gave the saddles' heights over their two ends within 0.008 eV of this program's on average (1.0% of their mean size), and 0.04 eV at worst."], "outcome": "The top is a saddle that was converged on DFT's forces, with a negative curvature along its mode. DFT relaxations from its two sides gave the structures before and after it. Those could stop at 0.05 eV/Å, so either may be a shelf and no true minimum.", "top_above_the_reactants_eV": {"covered": {"rev-vdW-DF2": 0.39, "r²SCAN+rVV10": 0.44, "optB88-vdW": 0.42, "RPBE": 0.39, "range": "0.05 eV, 12% of their mean size (0.05 eV without RPBE)"}}, "top_above_the_products_eV": {"covered": {"rev-vdW-DF2": 0.52, "r²SCAN+rVV10": 0.45, "optB88-vdW": 0.56, "RPBE": 1.08, "range": "0.63 eV, 97% of their mean size (0.11 eV without RPBE)"}}, "reaction_energy_eV": {"covered": {"rev-vdW-DF2": -0.13, "r²SCAN+rVV10": -0.01, "optB88-vdW": -0.14, "RPBE": -0.69, "range": "0.68 eV, 280% of their mean size (0.13 eV without RPBE)", "signs": "too near zero to tell"}, "clean": {"rev-vdW-DF2": 0.22, "r²SCAN+rVV10": 0.17, "optB88-vdW": 0.23, "RPBE": 0.18}}, "rates": {"about": "By transition-state theory, at kT/h over the highest in free energy of the top and the two sides, with no tunnelling, diffusion or count of equivalent paths. Where two fragments meet, a constant is per site, and is to be multiplied by both coverages. The adsorbate's atoms vibrate harmonically on a rigid slab, with imaginary modes and those under 50 cm⁻¹ raised to that, which understates the entropy of what is loosely bound. They leave out the layer's own vibrations and the entropy of its arrangements.", "°C": [200, 300, 400], "forward": {"rev-vdW-DF2_zero_point_change_to_the_top_eV": -0.08, "rev-vdW-DF2_prefactor_over_the_top_at_300_°C_per_s": "5.1e+12", "log10_rate_constant_per_s": {"rev-vdW-DF2": [9.4, 10.0, 10.4], "r²SCAN+rVV10": [8.8, 9.5, 10.0], "optB88-vdW": [9.1, 9.8, 10.2], "RPBE": [9.4, 10.0, 10.4], "range": [0.6, 0.5, 0.4], "range_without_RPBE": [0.6, 0.5, 0.4]}}, "backward": {"rev-vdW-DF2_zero_point_change_to_the_top_eV": -0.07, "rev-vdW-DF2_prefactor_over_the_top_at_300_°C_per_s": "2.4e+11", "log10_rate_constant_per_s": {"rev-vdW-DF2": [6.7, 7.5, 8.0], "r²SCAN+rVV10": [7.4, 8.1, 8.6], "optB88-vdW": [6.2, 7.1, 7.7], "RPBE": [0.7, 2.5, 3.8], "range": [6.7, 5.6, 4.8], "range_without_RPBE": [1.2, 1.0, 0.9]}}}, "in_rev-vdW-DF2": {"apart": {"H2*": "H to 1 Ir (×2)", "Cl*": "Cl to 2 Ir", "HCl*": "it lies clear of the slab", "H*": "H to 1 Ir"}, "along_the_path": {"before": {"eV_against_the_top_on_the_structures_mesh": -0.14, "parting_H1–H2_Å": 0.94, "forming_H1–Cl3_Å": 2.1, "bonded": "H to 1 Ir (×2); Cl to 1 Ir"}, "top": {"eV_against_the_top_on_the_structures_mesh": 0.0, "parting_H1–H2_Å": 1.13, "forming_H1–Cl3_Å": 1.52, "bonded": "H to 1 Ir; Cl to 1 Ir"}, "after": {"eV_against_the_top_on_the_structures_mesh": -0.04, "parting_H1–H2_Å": 1.51, "forming_H1–Cl3_Å": 1.33, "bonded": "H to 1 Ir; Cl to 1 Ir"}}, "at_the_top": {"bonds_to_the_slab_Å": {"H2–Ir(s)": [1.65], "Cl3–Ir(s)": [2.45]}, "own_bonds_Å": {"H1–Cl3": 1.52}, "bader_charge_e": -0.1, "bader_charges_e": {"H1": 0.29, "H2": -0.1, "Cl3": -0.29}, "work_function_eV": {"the_layer_alone": 6.01, "with_it": 5.95}, "wavenumbers_cm-1": "558i 116 158 269 498 701 836 993 1939", "to_the_nearest_spectators_Å": ["H2–Cl(l) 2.38", "H2–Cl(l) 2.85", "Cl3–Cl(l) 3.09"], "structure_Å": "H1 0.00 0.00 1.84; H2 -0.56 0.94 1.55; Cl3 0.75 -1.20 2.40; Ir(s) -0.50 0.72 -0.08; Ir(s) 0.84 -1.63 -0.01; Cl(l) -1.58 2.94 2.32; Cl(l) -2.89 -0.65 1.97; Cl(l) 2.42 -3.80 2.31"}}, "notes": ["H2* is bound differently on the clean face (no bond to the slab), so the two faces' values are of unlike states.", "HCl* is bound differently on the clean face (Cl to 1 Ir), so the two faces' values are of unlike states.", "The clean face's top is no saddle.", "The two faces' tops are bound in unlike ways, so their difference includes a change of path."], "run_times": ["a search for a fragment's layers with the learned potential PET-MAD (112 atoms): 2,053 s on 16 vCPUs (AMD EPYC).", "anneals by molecular dynamics, and relaxations with a learned potential, and not DFT (104 atoms): 101 s on one shared H100.", "relaxations with a learned potential, and not DFT (104 atoms): 1 s on one shared H100.", "rev-vdW-DF2 relaxation of a slab in our DFT code, 5 runs (104 atoms): 65 to 220 s each on 16 vCPUs (AMD EPYC, Intel Xeon).", "rev-vdW-DF2 single point on a slab in our DFT code, with a search for lower electronic states, 3 runs (104 to 107 atoms): 75 to 504 s each on 16 vCPUs (AMD EPYC).", "a search for a fragment's poses with the learned potential PET-MAD (98 atoms): 132 s on 16 vCPUs (AMD EPYC).", "a search for a step's saddles with the learned potential PET-MAD, 2 runs (99 to 107 atoms): 2,492 to 4,487 s each on 16 vCPUs (AMD EPYC, Intel Xeon).", "a search for a fragment's poses among spectators with the learned potential PET-MAD (106 atoms): 748 s on 16 vCPUs (Intel Xeon).", "rev-vdW-DF2 search for a saddle and its ends in our DFT code, with the learned potential PET-MAD choosing the steps (107 atoms): 914 s on 16 vCPUs (Intel Xeon).", "r²SCAN+rVV10 single point on a slab in our DFT code, with a search for lower electronic states, 2 runs (104 to 107 atoms): 242 to 443 s each on 16 vCPUs (AMD EPYC, Intel Xeon).", "optB88-vdW single point on a slab in our DFT code, with a search for lower electronic states, 2 runs (104 to 107 atoms): 56 to 362 s each on 16 vCPUs (AMD EPYC, Intel Xeon).", "RPBE single point on a slab in our DFT code, with a search for lower electronic states, 2 runs (104 to 107 atoms): 60 to 321 s each on 16 vCPUs (AMD EPYC, Intel Xeon).", "rev-vdW-DF2 force constants of an adsorbate by finite differences in our DFT code (107 atoms): 484 s on 16 vCPUs (AMD EPYC)."]}